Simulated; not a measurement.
{"material": "amorphous Al₀.₈B₀.₂O₁.₀₉N₀.₂₇ on GaN", "family": "amorphous insulators on GaN and silicon carbide", "design": {"channel": "GaN", "host": "Al", "guest": "B", "share": 0.2, "nitrogen": 0.2}, "what": "one periodic stack of amorphous Al₀.₈B₀.₂O₁.₀₉N₀.₂₇ and GaN(0001), with two interfaces", "formula": "Al48Ga120B12H18N138O72", "method": "Quenched from the melt with the learned potential PET-MAD, and partly relaxed in r²SCAN with the channel's inner planes held. The barriers use this stack's line-up, HSE06 edges for the channel, and dielectric-dependent PBE0 edges for the vibrating glass. The channel is two mirrored halves, whose backs are capped with hydrogen and face each other across a gap.", "check_against_measurements": {"summary": "Barriers for holes were compared with 18 photoemission values from three groups, mostly of simple oxides on GaN. A change of insulator within one group's values was 0.63 eV off, against 1.03 eV for predicting no change, but among the metal oxides alone it was hardly better than predicting no change. Barriers for electrons failed the same check (1.6 eV off, no better than no change), and oxynitrides, the interface's own dipole and the other properties are unchecked.", "properties": {"barrier for holes": {"bar": "missed, with an error in a change of 0.63 eV, where 0.5 was allowed and predicting no change gives 1.03", "least_change_taken_as_resolved": "0.65 eV"}}, "failed": {"barrier for electrons": "an error in a change of 1.63 eV, against a bar of 0.50 and 1.60 for predicting no change"}}, "known_limit": "Against 12 measured cases on GaN and SiC, ten of this method's conduction edges were within about 0.8 eV, as often high as low. MgO's was about 3 eV too low, and that of an oxide of Al and Ti 1.5 eV too high. So a change in the barrier for electrons between insulators was no better than predicting none.", "caveats": ["By our own rule, a cell is partly crystallised if its cations' strongest Bragg peak is over half a perfect crystal's. Glassy ones have 0.15 to 0.4 of it, and some lie between.", "The hybrid's gaps of these glasses can miss those of real films by about 2 eV either way. Silica's is 9.9 eV against a measured 8.9 (Afanas'ev and Stesmans, 2000), and MgO's barriers on GaN are 2.3 eV for holes and 0.1 for electrons, against a measured 1.2 and 2.8 (Supardan and colleagues, 2019)."], "against_photoemission": "This very pair wasn't compared. In the check's Al₂O₃ on GaN, the insulator's conduction edge over the channel's valence edge is 0.13 eV above the median of 3 series of measurements (whose values span 0.8 eV), and the barrier for holes is within 0.1 eV of the median of 2 series of measurements (whose values span 0.8 eV). Nitrogen moves the valence edge, and this design may miss by another amount.", "quench_ps": 13.8, "partly_crystallised": false, "strongest_bragg_peak_of_the_cations": 0.144, "barriers_ev": {"electrons": 2.452, "holes": 0.834}, "r2scan_gap_at_one_k_point_ev": 1.317, "largest_force_left_ev_angstrom": 0.076, "structure_from_learned_potential": {"lattice_angstrom": [[9.567, 5.524, 0.0], [-9.567, 5.524, 0.0], [0.0, 0.0, 46.635]], "sites_fractional": [["Ga", 0.0131, 0.4993, 0.6014], ["Ga", 0.1709, 0.8383, 0.6024], ["Ga", 0.0002, 0.0026, 0.5947], ["Ga", 0.1645, 0.3429, 0.6052], ["Ga", 0.329, 0.6698, 0.605], ["Ga", 0.3348, 0.167, 0.6026], ["Ga", 0.4922, 0.4966, 0.6011], ["Ga", 0.6627, 0.8288, 0.6005], ["Ga", 0.5084, 0.0092, 0.6026], ["Ga", 0.6647, 0.3356, 0.597], ["Ga", 0.8252, 0.6581, 0.6037], ["Ga", 0.8345, 0.1625, 0.6028], ["N", 0.1694, 0.6751, 0.5879], ["N", 0.3358, 0.0028, 0.5885], ["N", 0.1679, 0.1708, 0.5891], ["N", 0.33, 0.5047, 0.5886], ["N", 0.4996, 0.8381, 0.5885], ["N", 0.493, 0.3316, 0.5858], ["N", 0.6643, 0.662, 0.5873], ["N", 0.8305, 0.9956, 0.5871], ["N", 0.6733, 0.1707, 0.5875], ["N", 0.842, 0.5029, 0.589], ["N", 0.9973, 0.8314, 0.5902], ["N", 0.9959, 0.3252, 0.5873], ["Ga", 0.1682, 0.668, 0.5463], ["Ga", 0.3342, 0.0007, 0.5464], ["Ga", 0.1693, 0.1701, 0.5461], ["Ga", 0.3325, 0.501, 0.5468], ["Ga", 0.4988, 0.8335, 0.5467], ["Ga", 0.498, 0.3332, 0.5449], ["Ga", 0.6661, 0.6656, 0.5459], ["Ga", 0.8313, 0.9997, 0.545], ["Ga", 0.6676, 0.1661, 0.5457], ["Ga", 0.836, 0.5014, 0.5462], ["Ga", 0.9997, 0.8313, 0.546], ["Ga", 0.9997, 0.3316, 0.5461], ["N", 0.0, 0.5, 0.5322], ["N", 0.1667, 0.8333, 0.5322], ["N", 0.0, 0.0, 0.5322], ["N", 0.1667, 0.3333, 0.5322], ["N", 0.3333, 0.6667, 0.5322], ["N", 0.3333, 0.1667, 0.5322], ["N", 0.5, 0.5, 0.5322], ["N", 0.6667, 0.8333, 0.5322], ["N", 0.5, 0.0, 0.5322], ["N", 0.6667, 0.3333, 0.5322], ["N", 0.8333, 0.6667, 0.5322], ["N", 0.8333, 0.1667, 0.5322], ["Ga", 0.0, 0.5, 0.4903], ["Ga", 0.1667, 0.8333, 0.4903], ["Ga", 0.0, 0.0, 0.4903], ["Ga", 0.1667, 0.3333, 0.4903], ["Ga", 0.3333, 0.6667, 0.4903], ["Ga", 0.3333, 0.1667, 0.4903], ["Ga", 0.5, 0.5, 0.4903], ["Ga", 0.6667, 0.8333, 0.4903], ["Ga", 0.5, 0.0, 0.4903], ["Ga", 0.6667, 0.3333, 0.4903], ["Ga", 0.8333, 0.6667, 0.4903], ["Ga", 0.8333, 0.1667, 0.4903], ["N", 0.1667, 0.6667, 0.4765], ["N", 0.3333, 1.0, 0.4765], ["N", 0.1667, 0.1667, 0.4765], ["N", 0.3333, 0.5, 0.4765], ["N", 0.5, 0.8333, 0.4765], ["N", 0.5, 0.3333, 0.4765], ["N", 0.6667, 0.6667, 0.4765], ["N", 0.8333, 1.0, 0.4765], ["N", 0.6667, 0.1667, 0.4765], ["N", 0.8333, 0.5, 0.4765], ["N", 0.0, 0.8333, 0.4765], ["N", 1.0, 0.3333, 0.4765], ["Ga", 0.1667, 0.6667, 0.4346], ["Ga", 0.3333, 1.0, 0.4346], ["Ga", 0.1667, 0.1667, 0.4346], ["Ga", 0.3333, 0.5, 0.4346], ["Ga", 0.5, 0.8333, 0.4346], ["Ga", 0.5, 0.3333, 0.4346], ["Ga", 0.6667, 0.6667, 0.4346], ["Ga", 0.8333, 1.0, 0.4346], ["Ga", 0.6667, 0.1667, 0.4346], ["Ga", 0.8333, 0.5, 0.4346], ["Ga", 0.0, 0.8333, 0.4346], ["Ga", 1.0, 0.3333, 0.4346], ["N", 0.0, 0.5, 0.4208], ["N", 0.1667, 0.8333, 0.4208], ["N", 0.0, 0.0, 0.4208], ["N", 0.1667, 0.3333, 0.4208], ["N", 0.3333, 0.6667, 0.4208], ["N", 0.3333, 0.1667, 0.4208], ["N", 0.5, 0.5, 0.4208], ["N", 0.6667, 0.8333, 0.4208], ["N", 0.5, 0.0, 0.4208], ["N", 0.6667, 0.3333, 0.4208], ["N", 0.8333, 0.6667, 0.4208], ["N", 0.8333, 0.1667, 0.4208], ["Ga", 0.0, 0.5, 0.3789], ["Ga", 0.1667, 0.8333, 0.3789], ["Ga", 0.0, 0.0, 0.3789], ["Ga", 0.1667, 0.3333, 0.3789], ["Ga", 0.3333, 0.6667, 0.3789], ["Ga", 0.3333, 0.1667, 0.3789], ["Ga", 0.5, 0.5, 0.3789], ["Ga", 0.6667, 0.8333, 0.3789], ["Ga", 0.5, 0.0, 0.3789], ["Ga", 0.6667, 0.3333, 0.3789], ["Ga", 0.8333, 0.6667, 0.3789], ["Ga", 0.8333, 0.1667, 0.3789], ["N", 0.1667, 0.6667, 0.3652], ["N", 0.3333, 1.0, 0.3652], ["N", 0.1667, 0.1667, 0.3652], ["N", 0.3333, 0.5, 0.3652], ["N", 0.5, 0.8333, 0.3652], ["N", 0.5, 0.3333, 0.3652], ["N", 0.6667, 0.6667, 0.3652], ["N", 0.8333, 1.0, 0.3652], ["N", 0.6667, 0.1667, 0.3652], ["N", 0.8333, 0.5, 0.3652], ["N", 0.0, 0.8333, 0.3652], ["N", 1.0, 0.3333, 0.3652], ["H", 0.3333, 1.0, 0.3433], ["H", 0.1667, 0.1667, 0.3433], ["H", 0.3333, 0.5, 0.3433], ["H", 0.5, 0.8333, 0.3433], ["H", 0.6667, 0.6667, 0.3433], ["H", 0.6667, 0.1667, 0.3433], ["H", 0.8333, 0.5, 0.3433], ["H", 0.0, 0.8333, 0.3433], ["H", 1.0, 0.3333, 0.3433], ["Ga", 0.9976, 0.4971, 0.0009], ["Ga", 0.172, 0.8335, 0.0021], ["Ga", 0.9958, 0.9924, 0.0032], ["Ga", 0.1731, 0.3372, 0.9947], ["Ga", 0.3377, 0.6721, 0.9978], ["Ga", 0.3331, 0.1637, 0.0023], ["Ga", 0.4961, 0.4877, 0.9967], ["Ga", 0.6591, 0.8299, 0.9972], ["Ga", 0.5026, 0.0046, 0.0022], ["Ga", 0.6705, 0.3293, 0.0014], ["Ga", 0.8339, 0.6661, 0.0033], ["Ga", 0.8429, 0.1572, 0.0012], ["N", 0.1668, 0.6637, 0.0141], ["N", 0.3342, 0.9992, 0.0157], ["N", 0.1639, 0.1663, 0.0119], ["N", 0.3362, 0.501, 0.0115], ["N", 0.4991, 0.8335, 0.0145], ["N", 0.5035, 0.3294, 0.0146], ["N", 0.6617, 0.6624, 0.0112], ["N", 0.8278, 0.9881, 0.0148], ["N", 0.6781, 0.1665, 0.0141], ["N", 0.8335, 0.4997, 0.0152], ["N", 0.0035, 0.8309, 0.0151], ["N", 0.0038, 0.3306, 0.0124], ["Ga", 0.1676, 0.6661, 0.0557], ["Ga", 0.3337, 0.9999, 0.0568], ["Ga", 0.1667, 0.1684, 0.0551], ["Ga", 0.3337, 0.5003, 0.054], ["Ga", 0.4994, 0.8324, 0.0556], ["Ga", 0.501, 0.3341, 0.0559], ["Ga", 0.6642, 0.666, 0.0547], ["Ga", 0.8312, 0.9979, 0.0563], ["Ga", 0.6683, 0.1668, 0.0561], ["Ga", 0.8337, 0.4996, 0.0565], ["Ga", 0.001, 0.833, 0.0568], ["Ga", 0.0014, 0.3332, 0.0551], ["N", 0.0, 0.5, 0.0694], ["N", 0.1667, 0.8333, 0.0694], ["N", 0.0, 0.0, 0.0694], ["N", 0.1667, 0.3333, 0.0694], ["N", 0.3333, 0.6667, 0.0694], ["N", 0.3333, 0.1667, 0.0694], ["N", 0.5, 0.5, 0.0694], ["N", 0.6667, 0.8333, 0.0694], ["N", 0.5, 0.0, 0.0694], ["N", 0.6667, 0.3333, 0.0694], ["N", 0.8333, 0.6667, 0.0694], ["N", 0.8333, 0.1667, 0.0694], ["Ga", 0.0, 0.5, 0.1114], ["Ga", 0.1667, 0.8333, 0.1114], ["Ga", 0.0, 0.0, 0.1114], ["Ga", 0.1667, 0.3333, 0.1114], ["Ga", 0.3333, 0.6667, 0.1114], ["Ga", 0.3333, 0.1667, 0.1114], ["Ga", 0.5, 0.5, 0.1114], ["Ga", 0.6667, 0.8333, 0.1114], ["Ga", 0.5, 0.0, 0.1114], ["Ga", 0.6667, 0.3333, 0.1114], ["Ga", 0.8333, 0.6667, 0.1114], ["Ga", 0.8333, 0.1667, 0.1114], ["N", 0.1667, 0.6667, 0.1251], ["N", 0.3333, 1.0, 0.1251], ["N", 0.1667, 0.1667, 0.1251], ["N", 0.3333, 0.5, 0.1251], ["N", 0.5, 0.8333, 0.1251], ["N", 0.5, 0.3333, 0.1251], ["N", 0.6667, 0.6667, 0.1251], ["N", 0.8333, 1.0, 0.1251], ["N", 0.6667, 0.1667, 0.1251], ["N", 0.8333, 0.5, 0.1251], ["N", 0.0, 0.8333, 0.1251], ["N", 1.0, 0.3333, 0.1251], ["Ga", 0.1667, 0.6667, 0.1671], ["Ga", 0.3333, 1.0, 0.1671], ["Ga", 0.1667, 0.1667, 0.1671], ["Ga", 0.3333, 0.5, 0.1671], ["Ga", 0.5, 0.8333, 0.1671], ["Ga", 0.5, 0.3333, 0.1671], ["Ga", 0.6667, 0.6667, 0.1671], ["Ga", 0.8333, 1.0, 0.1671], ["Ga", 0.6667, 0.1667, 0.1671], ["Ga", 0.8333, 0.5, 0.1671], ["Ga", 0.0, 0.8333, 0.1671], ["Ga", 1.0, 0.3333, 0.1671], ["N", 0.0, 0.5, 0.1808], ["N", 0.1667, 0.8333, 0.1808], ["N", 0.0, 0.0, 0.1808], ["N", 0.1667, 0.3333, 0.1808], ["N", 0.3333, 0.6667, 0.1808], ["N", 0.3333, 0.1667, 0.1808], ["N", 0.5, 0.5, 0.1808], ["N", 0.6667, 0.8333, 0.1808], ["N", 0.5, 0.0, 0.1808], ["N", 0.6667, 0.3333, 0.1808], ["N", 0.8333, 0.6667, 0.1808], ["N", 0.8333, 0.1667, 0.1808], ["Ga", 0.0, 0.5, 0.2228], ["Ga", 0.1667, 0.8333, 0.2228], ["Ga", 0.0, 0.0, 0.2228], ["Ga", 0.1667, 0.3333, 0.2228], ["Ga", 0.3333, 0.6667, 0.2228], ["Ga", 0.3333, 0.1667, 0.2228], ["Ga", 0.5, 0.5, 0.2228], ["Ga", 0.6667, 0.8333, 0.2228], ["Ga", 0.5, 0.0, 0.2228], ["Ga", 0.6667, 0.3333, 0.2228], ["Ga", 0.8333, 0.6667, 0.2228], ["Ga", 0.8333, 0.1667, 0.2228], ["N", 0.1667, 0.6667, 0.2365], ["N", 0.3333, 1.0, 0.2365], ["N", 0.1667, 0.1667, 0.2365], ["N", 0.3333, 0.5, 0.2365], ["N", 0.5, 0.8333, 0.2365], ["N", 0.5, 0.3333, 0.2365], ["N", 0.6667, 0.6667, 0.2365], ["N", 0.8333, 1.0, 0.2365], ["N", 0.6667, 0.1667, 0.2365], ["N", 0.8333, 0.5, 0.2365], ["N", 0.0, 0.8333, 0.2365], ["N", 1.0, 0.3333, 0.2365], ["H", 0.3333, 1.0, 0.2584], ["H", 0.1667, 0.1667, 0.2584], ["H", 0.3333, 0.5, 0.2584], ["H", 0.5, 0.8333, 0.2584], ["H", 0.6667, 0.6667, 0.2584], ["H", 0.6667, 0.1667, 0.2584], ["H", 0.8333, 0.5, 0.2584], ["H", 0.0, 0.8333, 0.2584], ["H", 1.0, 0.3333, 0.2584], ["O", 0.9613, 0.6603, 0.8142], ["O", 0.6463, 0.9141, 0.9016], ["O", 0.013, 0.0664, 0.9205], ["N", 0.4815, 0.4794, 0.6424], ["Al", 0.8595, 0.211, 0.6736], ["Al", 0.3522, 0.5156, 0.94], ["Al", 0.6087, 0.2507, 0.664], ["O", 0.2701, 0.8709, 0.8036], ["O", 0.8376, 0.58, 0.6985], ["B", 0.9676, 0.052, 0.9471], ["O", 0.1877, 0.308, 0.6444], ["Al", 0.7584, 0.1035, 0.9008], ["O", 0.8313, 0.1786, 0.8257], ["Al", 0.2722, 0.4043, 0.8783], ["O", 0.4252, 0.6466, 0.7445], ["B", 0.5833, 0.9819, 0.7573], ["O", 0.4722, 0.1406, 0.6875], ["N", 0.8219, 0.2433, 0.9273], ["O", 0.5897, 0.4055, 0.6779], ["B", 0.5797, 0.9497, 0.9569], ["O", 0.5304, 0.0723, 0.6406], ["O", 0.8698, 0.1169, 0.8732], ["Al", 0.8693, 0.451, 0.8167], ["B", 0.7033, 0.0322, 0.72], ["O", 0.1605, 0.4676, 0.8787], ["O", 0.2247, 0.8527, 0.644], ["O", 0.6245, 0.7232, 0.8494], ["Al", 0.9778, 0.7539, 0.8481], ["N", 0.3146, 0.6634, 0.9577], ["O", 0.9879, 0.7104, 0.6445], ["O", 0.6519, 0.6617, 0.8974], ["O", 0.3047, 0.2927, 0.6968], ["O", 0.879, 0.8571, 0.6773], ["B", 0.6097, 0.4674, 0.6488], ["N", 0.6442, 0.8732, 0.9578], ["Al", 0.6584, 0.4814, 0.7112], ["O", 0.3289, 0.1506, 0.6435], ["O", 0.8438, 0.1254, 0.641], ["N", 0.9869, 0.4982, 0.9598], ["Al", 0.1698, 0.2903, 0.7628], ["O", 0.1874, 0.8322, 0.9615], ["Al", 0.8325, 0.5231, 0.8777], ["Al", 0.0643, 0.4509, 0.7515], ["Al", 0.0374, 0.9384, 0.7463], ["O", 0.3268, 0.0537, 0.7338], ["O", 0.1895, 0.664, 0.9145], ["Al", 0.1668, 0.4393, 0.6635], ["O", 0.3845, 0.358, 0.9658], ["Al", 0.9412, 0.4775, 0.6935], ["Al", 0.7472, 0.3024, 0.7498], ["B", 0.689, 0.6839, 0.8683], ["Al", 0.3632, 0.1979, 0.8931], ["O", 0.8626, 0.6761, 0.9624], ["O", 0.1191, 0.1173, 0.7522], ["O", 0.3557, 0.3234, 0.7496], ["Al", 0.3097, 0.9719, 0.7692], ["Al", 0.0743, 0.9626, 0.9007], ["Al", 0.2576, 0.1646, 0.7238], ["O", 0.9107, 0.4171, 0.7312], ["Al", 0.042, 0.3216, 0.8092], ["Al", 0.6124, 0.2148, 0.8603], ["O", 0.2699, 0.181, 0.8236], ["N", 0.0544, 0.9319, 0.8613], ["O", 0.3865, 0.7193, 0.6431], ["O", 0.335, 0.1274, 0.9625], ["O", 0.0155, 0.3607, 0.684], ["Al", 0.3036, 0.71, 0.679], ["O", 0.645, 0.9083, 0.7377], ["B", 0.9017, 0.1528, 0.8464], ["Al", 0.3513, 0.3699, 0.818], ["Al", 0.106, 0.7238, 0.7895], ["N", 0.6391, 0.1072, 0.735], ["O", 0.6327, 0.0042, 0.7843], ["O", 0.126, 0.4941, 0.6307], ["O", 0.0344, 0.1867, 0.8349], ["N", 0.7444, 0.4674, 0.9118], ["Al", 0.3355, 0.3048, 0.6591], ["B", 0.1085, 0.7316, 0.6576], ["O", 0.5658, 0.5627, 0.7213], ["O", 0.5518, 0.5941, 0.9464], ["O", 0.7666, 0.3871, 0.8512], ["N", 0.5118, 0.0212, 0.9616], ["B", 0.946, 0.9026, 0.7038], ["O", 0.4184, 0.677, 0.9129], ["Al", 0.6862, 0.1515, 0.805], ["Al", 0.832, 0.5059, 0.9469], ["Al", 0.4945, 0.3152, 0.7679], ["O", 0.6605, 0.8091, 0.6392], ["Al", 0.7401, 0.9108, 0.6699], ["O", 0.3883, 0.8748, 0.92], ["O", 0.8724, 0.8512, 0.7291], ["Al", 0.131, 0.1077, 0.8481], ["O", 0.383, 0.8883, 0.6903], ["B", 0.339, 0.7281, 0.9264], ["O", 0.3735, 0.4881, 0.8459], ["Al", 0.6584, 0.2645, 0.9245], ["N", 0.4827, 0.2848, 0.9244], ["O", 0.1678, 0.3801, 0.9542], ["O", 0.6278, 0.3656, 0.7403], ["N", 0.1592, 0.6207, 0.7688], ["N", 0.7526, 0.3255, 0.7887], ["Al", 0.4559, 0.0281, 0.716], ["O", 0.9733, 0.8079, 0.9213], ["O", 0.9457, 0.926, 0.9627], ["O", 0.735, 0.6023, 0.6427], ["N", 0.3297, 0.5557, 0.6852], ["O", 0.796, 0.6539, 0.8609], ["Al", 0.4937, 0.9209, 0.8886], ["O", 0.112, 0.8625, 0.7665], ["Al", 0.3496, 0.7073, 0.7699], ["O", 0.0173, 0.6383, 0.8699], ["O", 0.4696, 0.248, 0.8613], ["O", 0.6875, 0.3577, 0.9627], ["Al", 0.4112, 0.8875, 0.8249], ["O", 0.383, 0.4378, 0.9078], ["Al", 0.1792, 0.6324, 0.8765], ["O", 0.1856, 0.4077, 0.7353], ["O", 0.6282, 0.357, 0.6342], ["O", 0.2236, 0.3716, 0.7971], ["Al", 0.9874, 0.3285, 0.9452], ["O", 0.599, 0.7662, 0.6885], ["O", 0.2228, 0.2206, 0.878], ["Al", 0.4352, 0.1877, 0.8207], ["O", 0.5016, 0.3752, 0.804], ["O", 0.4224, 0.1418, 0.7825], ["Al", 0.8599, 0.6879, 0.6687], ["N", 0.7813, 0.0537, 0.6954], ["O", 0.0028, 0.289, 0.7721], ["Al", 0.1463, 0.6566, 0.9506], ["O", 0.2572, 0.0274, 0.9101], ["O", 0.0882, 0.9821, 0.7073], ["O", 0.4227, 0.8975, 0.7552], ["Al", 0.3727, 0.0077, 0.6604], ["N", 0.374, 0.7848, 0.8601], ["N", 0.1115, 0.6459, 0.6794], ["Al", 0.5849, 0.732, 0.7254], ["Al", 0.335, 0.9792, 0.9415], ["Al", 0.6004, 0.7586, 0.9233], ["O", 0.4265, 0.7422, 0.8066], ["B", 0.4035, 0.261, 0.9501], ["Al", 0.4507, 0.6784, 0.8411], ["N", 0.5317, 0.0882, 0.8299], ["O", 0.7797, 0.3168, 0.677], ["B", 0.9309, 0.8036, 0.9478], ["N", 0.5988, 0.1216, 0.8928], ["Al", 0.4916, 0.6492, 0.6592], ["Al", 0.5718, 0.4872, 0.9172], ["O", 0.9484, 0.145, 0.9641], ["O", 0.0276, 0.4582, 0.8224], ["Al", 0.3552, 0.4743, 0.7192]]}, "structure_after_r2scan": {"lattice_angstrom": [[9.567, 5.524, 0.0], [-9.567, 5.524, 0.0], [0.0, 0.0, 46.635]], "sites_fractional": [["Ga", 0.0117, 0.4989, 0.6015], ["Ga", 0.1691, 0.8377, 0.6026], ["Ga", 0.9994, 0.0036, 0.5953], ["Ga", 0.1629, 0.3435, 0.6053], ["Ga", 0.33, 0.6718, 0.6047], ["Ga", 0.3335, 0.1665, 0.6027], ["Ga", 0.4912, 0.4969, 0.6013], ["Ga", 0.6627, 0.8294, 0.6006], ["Ga", 0.5074, 0.0091, 0.6027], ["Ga", 0.6633, 0.3354, 0.5974], ["Ga", 0.8248, 0.6583, 0.604], ["Ga", 0.8339, 0.164, 0.6024], ["N", 0.1686, 0.675, 0.588], ["N", 0.3344, 0.002, 0.5885], ["N", 0.1675, 0.1709, 0.589], ["N", 0.3291, 0.5051, 0.5885], ["N", 0.5, 0.839, 0.5884], ["N", 0.4921, 0.3317, 0.5859], ["N", 0.664, 0.6622, 0.5875], ["N", 0.8298, 0.9963, 0.587], ["N", 0.6717, 0.1711, 0.5874], ["N", 0.8407, 0.5026, 0.5891], ["N", 0.9964, 0.832, 0.59], ["N", 0.9958, 0.3259, 0.5868], ["Ga", 0.1681, 0.668, 0.5464], ["Ga", 0.3341, 0.0007, 0.5466], ["Ga", 0.1692, 0.17, 0.5463], ["Ga", 0.3323, 0.5009, 0.5469], ["Ga", 0.499, 0.8339, 0.5467], ["Ga", 0.4978, 0.3332, 0.5452], ["Ga", 0.666, 0.6656, 0.5462], ["Ga", 0.8313, 0.9997, 0.5452], ["Ga", 0.6675, 0.1663, 0.5459], ["Ga", 0.8358, 0.5013, 0.5465], ["Ga", 0.9995, 0.8314, 0.5462], ["Ga", 0.9998, 0.3319, 0.546], ["N", 0.0, 0.5, 0.5322], ["N", 0.1667, 0.8333, 0.5322], ["N", 0.0, 0.0, 0.5322], ["N", 0.1667, 0.3333, 0.5322], ["N", 0.3333, 0.6667, 0.5322], ["N", 0.3333, 0.1667, 0.5322], ["N", 0.5, 0.5, 0.5322], ["N", 0.6667, 0.8333, 0.5322], ["N", 0.5, 0.0, 0.5322], ["N", 0.6667, 0.3333, 0.5322], ["N", 0.8333, 0.6667, 0.5322], ["N", 0.8333, 0.1667, 0.5322], ["Ga", 0.0, 0.5, 0.4903], ["Ga", 0.1667, 0.8333, 0.4903], ["Ga", 0.0, 0.0, 0.4903], ["Ga", 0.1667, 0.3333, 0.4903], ["Ga", 0.3333, 0.6667, 0.4903], ["Ga", 0.3333, 0.1667, 0.4903], ["Ga", 0.5, 0.5, 0.4903], ["Ga", 0.6667, 0.8333, 0.4903], ["Ga", 0.5, 0.0, 0.4903], ["Ga", 0.6667, 0.3333, 0.4903], ["Ga", 0.8333, 0.6667, 0.4903], ["Ga", 0.8333, 0.1667, 0.4903], ["N", 0.1667, 0.6667, 0.4765], ["N", 0.3333, 1.0, 0.4765], ["N", 0.1667, 0.1667, 0.4765], ["N", 0.3333, 0.5, 0.4765], ["N", 0.5, 0.8333, 0.4765], ["N", 0.5, 0.3333, 0.4765], ["N", 0.6667, 0.6667, 0.4765], ["N", 0.8333, 1.0, 0.4765], ["N", 0.6667, 0.1667, 0.4765], ["N", 0.8333, 0.5, 0.4765], ["N", 0.0, 0.8333, 0.4765], ["N", 1.0, 0.3333, 0.4765], ["Ga", 0.1667, 0.6667, 0.4346], ["Ga", 0.3333, 1.0, 0.4346], ["Ga", 0.1667, 0.1667, 0.4346], ["Ga", 0.3333, 0.5, 0.4346], ["Ga", 0.5, 0.8333, 0.4346], ["Ga", 0.5, 0.3333, 0.4346], ["Ga", 0.6667, 0.6667, 0.4346], ["Ga", 0.8333, 1.0, 0.4346], ["Ga", 0.6667, 0.1667, 0.4346], ["Ga", 0.8333, 0.5, 0.4346], ["Ga", 0.0, 0.8333, 0.4346], ["Ga", 1.0, 0.3333, 0.4346], ["N", 0.0, 0.5, 0.4208], ["N", 0.1667, 0.8333, 0.4208], ["N", 0.0, 0.0, 0.4208], ["N", 0.1667, 0.3333, 0.4208], ["N", 0.3333, 0.6667, 0.4208], ["N", 0.3333, 0.1667, 0.4208], ["N", 0.5, 0.5, 0.4208], ["N", 0.6667, 0.8333, 0.4208], ["N", 0.5, 0.0, 0.4208], ["N", 0.6667, 0.3333, 0.4208], ["N", 0.8333, 0.6667, 0.4208], ["N", 0.8333, 0.1667, 0.4208], ["Ga", 0.0, 0.5, 0.3789], ["Ga", 0.1667, 0.8333, 0.3789], ["Ga", 0.0, 0.0, 0.3789], ["Ga", 0.1667, 0.3333, 0.3789], ["Ga", 0.3333, 0.6667, 0.3789], ["Ga", 0.3333, 0.1667, 0.3789], ["Ga", 0.5, 0.5, 0.3789], ["Ga", 0.6667, 0.8333, 0.3789], ["Ga", 0.5, 0.0, 0.3789], ["Ga", 0.6667, 0.3333, 0.3789], ["Ga", 0.8333, 0.6667, 0.3789], ["Ga", 0.8333, 0.1667, 0.3789], ["N", 0.1667, 0.6667, 0.3652], ["N", 0.3333, 1.0, 0.3652], ["N", 0.1667, 0.1667, 0.3652], ["N", 0.3333, 0.5, 0.3652], ["N", 0.5, 0.8333, 0.3652], ["N", 0.5, 0.3333, 0.3652], ["N", 0.6667, 0.6667, 0.3652], ["N", 0.8333, 1.0, 0.3652], ["N", 0.6667, 0.1667, 0.3652], ["N", 0.8333, 0.5, 0.3652], ["N", 0.0, 0.8333, 0.3652], ["N", 1.0, 0.3333, 0.3652], ["H", 0.3333, 1.0, 0.3433], ["H", 0.1667, 0.1667, 0.3433], ["H", 0.3333, 0.5, 0.3433], ["H", 0.5, 0.8333, 0.3433], ["H", 0.6667, 0.6667, 0.3433], ["H", 0.6667, 0.1667, 0.3433], ["H", 0.8333, 0.5, 0.3433], ["H", 0.0, 0.8333, 0.3433], ["H", 1.0, 0.3333, 0.3433], ["Ga", 0.9972, 0.4983, 0.0006], ["Ga", 0.1718, 0.835, 0.0019], ["Ga", 0.9957, 0.994, 0.0029], ["Ga", 0.173, 0.3377, 0.9943], ["Ga", 0.3372, 0.6725, 0.9977], ["Ga", 0.333, 0.1644, 0.0021], ["Ga", 0.4958, 0.489, 0.9968], ["Ga", 0.6591, 0.8316, 0.997], ["Ga", 0.5027, 0.0055, 0.0017], ["Ga", 0.6705, 0.3309, 0.0011], ["Ga", 0.8339, 0.6674, 0.003], ["Ga", 0.8423, 0.1584, 0.0006], ["N", 0.1667, 0.6651, 0.014], ["N", 0.3345, 0.0002, 0.0155], ["N", 0.1641, 0.1671, 0.0119], ["N", 0.3358, 0.5015, 0.0115], ["N", 0.4992, 0.8347, 0.0144], ["N", 0.5029, 0.3301, 0.0144], ["N", 0.6618, 0.6638, 0.0112], ["N", 0.8282, 0.9897, 0.0147], ["N", 0.6781, 0.168, 0.014], ["N", 0.8337, 0.5013, 0.0151], ["N", 0.0035, 0.8325, 0.015], ["N", 0.0041, 0.3319, 0.0122], ["Ga", 0.1674, 0.6663, 0.0555], ["Ga", 0.3338, 0.9999, 0.0567], ["Ga", 0.1666, 0.1685, 0.055], ["Ga", 0.3334, 0.5003, 0.054], ["Ga", 0.4994, 0.8326, 0.0554], ["Ga", 0.501, 0.3341, 0.0558], ["Ga", 0.6643, 0.6662, 0.0546], ["Ga", 0.8312, 0.9981, 0.0561], ["Ga", 0.6685, 0.1671, 0.0558], ["Ga", 0.8336, 0.4998, 0.0563], ["Ga", 0.001, 0.8331, 0.0566], ["Ga", 0.0014, 0.3333, 0.0548], ["N", 0.0, 0.5, 0.0694], ["N", 0.1667, 0.8333, 0.0694], ["N", 0.0, 0.0, 0.0694], ["N", 0.1667, 0.3333, 0.0694], ["N", 0.3333, 0.6667, 0.0694], ["N", 0.3333, 0.1667, 0.0694], ["N", 0.5, 0.5, 0.0694], ["N", 0.6667, 0.8333, 0.0694], ["N", 0.5, 0.0, 0.0694], ["N", 0.6667, 0.3333, 0.0694], ["N", 0.8333, 0.6667, 0.0694], ["N", 0.8333, 0.1667, 0.0694], ["Ga", 0.0, 0.5, 0.1114], ["Ga", 0.1667, 0.8333, 0.1114], ["Ga", 0.0, 0.0, 0.1114], ["Ga", 0.1667, 0.3333, 0.1114], ["Ga", 0.3333, 0.6667, 0.1114], ["Ga", 0.3333, 0.1667, 0.1114], ["Ga", 0.5, 0.5, 0.1114], ["Ga", 0.6667, 0.8333, 0.1114], ["Ga", 0.5, 0.0, 0.1114], ["Ga", 0.6667, 0.3333, 0.1114], ["Ga", 0.8333, 0.6667, 0.1114], ["Ga", 0.8333, 0.1667, 0.1114], ["N", 0.1667, 0.6667, 0.1251], ["N", 0.3333, 1.0, 0.1251], ["N", 0.1667, 0.1667, 0.1251], ["N", 0.3333, 0.5, 0.1251], ["N", 0.5, 0.8333, 0.1251], ["N", 0.5, 0.3333, 0.1251], ["N", 0.6667, 0.6667, 0.1251], ["N", 0.8333, 1.0, 0.1251], ["N", 0.6667, 0.1667, 0.1251], ["N", 0.8333, 0.5, 0.1251], ["N", 0.0, 0.8333, 0.1251], ["N", 1.0, 0.3333, 0.1251], ["Ga", 0.1667, 0.6667, 0.1671], ["Ga", 0.3333, 1.0, 0.1671], ["Ga", 0.1667, 0.1667, 0.1671], ["Ga", 0.3333, 0.5, 0.1671], ["Ga", 0.5, 0.8333, 0.1671], ["Ga", 0.5, 0.3333, 0.1671], ["Ga", 0.6667, 0.6667, 0.1671], ["Ga", 0.8333, 1.0, 0.1671], ["Ga", 0.6667, 0.1667, 0.1671], ["Ga", 0.8333, 0.5, 0.1671], ["Ga", 0.0, 0.8333, 0.1671], ["Ga", 1.0, 0.3333, 0.1671], ["N", 0.0, 0.5, 0.1808], ["N", 0.1667, 0.8333, 0.1808], ["N", 0.0, 0.0, 0.1808], ["N", 0.1667, 0.3333, 0.1808], ["N", 0.3333, 0.6667, 0.1808], ["N", 0.3333, 0.1667, 0.1808], ["N", 0.5, 0.5, 0.1808], ["N", 0.6667, 0.8333, 0.1808], ["N", 0.5, 0.0, 0.1808], ["N", 0.6667, 0.3333, 0.1808], ["N", 0.8333, 0.6667, 0.1808], ["N", 0.8333, 0.1667, 0.1808], ["Ga", 0.0, 0.5, 0.2228], ["Ga", 0.1667, 0.8333, 0.2228], ["Ga", 0.0, 0.0, 0.2228], ["Ga", 0.1667, 0.3333, 0.2228], ["Ga", 0.3333, 0.6667, 0.2228], ["Ga", 0.3333, 0.1667, 0.2228], ["Ga", 0.5, 0.5, 0.2228], ["Ga", 0.6667, 0.8333, 0.2228], ["Ga", 0.5, 0.0, 0.2228], ["Ga", 0.6667, 0.3333, 0.2228], ["Ga", 0.8333, 0.6667, 0.2228], ["Ga", 0.8333, 0.1667, 0.2228], ["N", 0.1667, 0.6667, 0.2365], ["N", 0.3333, 1.0, 0.2365], ["N", 0.1667, 0.1667, 0.2365], ["N", 0.3333, 0.5, 0.2365], ["N", 0.5, 0.8333, 0.2365], ["N", 0.5, 0.3333, 0.2365], ["N", 0.6667, 0.6667, 0.2365], ["N", 0.8333, 1.0, 0.2365], ["N", 0.6667, 0.1667, 0.2365], ["N", 0.8333, 0.5, 0.2365], ["N", 0.0, 0.8333, 0.2365], ["N", 1.0, 0.3333, 0.2365], ["H", 0.3333, 1.0, 0.2584], ["H", 0.1667, 0.1667, 0.2584], ["H", 0.3333, 0.5, 0.2584], ["H", 0.5, 0.8333, 0.2584], ["H", 0.6667, 0.6667, 0.2584], ["H", 0.6667, 0.1667, 0.2584], ["H", 0.8333, 0.5, 0.2584], ["H", 0.0, 0.8333, 0.2584], ["H", 1.0, 0.3333, 0.2584], ["O", 0.9599, 0.6631, 0.8142], ["O", 0.6456, 0.9166, 0.9016], ["O", 0.0149, 0.0689, 0.9202], ["N", 0.4792, 0.4791, 0.6424], ["Al", 0.8578, 0.2117, 0.6735], ["Al", 0.3526, 0.5173, 0.9398], ["Al", 0.6061, 0.2518, 0.6647], ["O", 0.2683, 0.8741, 0.8034], ["O", 0.8343, 0.5796, 0.6985], ["B", 0.9705, 0.0543, 0.9469], ["O", 0.1872, 0.308, 0.6442], ["Al", 0.7583, 0.1066, 0.9011], ["O", 0.8287, 0.1773, 0.8256], ["Al", 0.2717, 0.4075, 0.8784], ["O", 0.4223, 0.6495, 0.7449], ["B", 0.582, 0.9859, 0.7568], ["O", 0.4696, 0.1391, 0.6876], ["N", 0.8192, 0.2426, 0.9284], ["O", 0.5861, 0.4058, 0.6782], ["B", 0.5816, 0.9543, 0.9565], ["O", 0.5276, 0.0718, 0.6405], ["O", 0.8698, 0.1209, 0.8735], ["Al", 0.8674, 0.4527, 0.8168], ["B", 0.701, 0.0333, 0.7196], ["O", 0.1595, 0.4702, 0.8793], ["O", 0.2226, 0.8534, 0.644], ["O", 0.623, 0.7262, 0.8493], ["Al", 0.9771, 0.7567, 0.8481], ["N", 0.3144, 0.6637, 0.9577], ["O", 0.9855, 0.7091, 0.6439], ["O", 0.6514, 0.6647, 0.8973], ["O", 0.3009, 0.2926, 0.6967], ["O", 0.8759, 0.8555, 0.6773], ["B", 0.607, 0.4671, 0.6491], ["N", 0.6455, 0.8771, 0.9577], ["Al", 0.6557, 0.4833, 0.7115], ["O", 0.3279, 0.1511, 0.6434], ["O", 0.8462, 0.1334, 0.6404], ["N", 0.9871, 0.4999, 0.9595], ["Al", 0.1672, 0.2933, 0.7629], ["O", 0.1883, 0.8345, 0.9614], ["Al", 0.8311, 0.5256, 0.8776], ["Al", 0.0621, 0.4543, 0.7519], ["Al", 0.0336, 0.9419, 0.7464], ["O", 0.3225, 0.0554, 0.7336], ["O", 0.1902, 0.6677, 0.9145], ["Al", 0.1636, 0.4365, 0.6637], ["O", 0.384, 0.3615, 0.9655], ["Al", 0.9388, 0.4778, 0.6939], ["Al", 0.745, 0.3048, 0.7501], ["B", 0.6879, 0.6872, 0.8682], ["Al", 0.364, 0.2032, 0.893], ["O", 0.8643, 0.6788, 0.9622], ["O", 0.1161, 0.1204, 0.7523], ["O", 0.3529, 0.3267, 0.7493], ["Al", 0.307, 0.976, 0.7691], ["Al", 0.076, 0.965, 0.9004], ["Al", 0.2547, 0.1671, 0.7239], ["O", 0.9083, 0.4189, 0.7316], ["Al", 0.0403, 0.3237, 0.8093], ["Al", 0.6111, 0.2173, 0.8604], ["O", 0.2694, 0.184, 0.8236], ["N", 0.0543, 0.9346, 0.8612], ["O", 0.3819, 0.7171, 0.643], ["O", 0.3349, 0.13, 0.9624], ["O", 0.0132, 0.3611, 0.6844], ["Al", 0.2987, 0.7087, 0.6794], ["O", 0.6422, 0.9099, 0.7374], ["B", 0.9004, 0.1551, 0.8465], ["Al", 0.3493, 0.3727, 0.8181], ["Al", 0.1031, 0.7278, 0.7892], ["N", 0.6378, 0.1098, 0.7344], ["O", 0.6322, 0.0079, 0.7839], ["O", 0.1195, 0.4894, 0.631], ["O", 0.0336, 0.1895, 0.835], ["N", 0.7434, 0.4699, 0.9118], ["Al", 0.3333, 0.3042, 0.6593], ["B", 0.1058, 0.7321, 0.6577], ["O", 0.5619, 0.5636, 0.7215], ["O", 0.5524, 0.5975, 0.9462], ["O", 0.7648, 0.3894, 0.8512], ["N", 0.5142, 0.0262, 0.9612], ["B", 0.9419, 0.9032, 0.7039], ["O", 0.4186, 0.6792, 0.913], ["Al", 0.6849, 0.1533, 0.805], ["Al", 0.8322, 0.5083, 0.9465], ["Al", 0.4918, 0.3189, 0.7678], ["O", 0.6582, 0.81, 0.6393], ["Al", 0.7359, 0.9071, 0.6704], ["O", 0.3896, 0.8773, 0.9202], ["O", 0.8685, 0.8516, 0.7291], ["Al", 0.1305, 0.1106, 0.848], ["O", 0.3799, 0.8874, 0.6902], ["B", 0.3396, 0.7306, 0.9263], ["O", 0.3714, 0.4915, 0.8459], ["Al", 0.6573, 0.2657, 0.9247], ["N", 0.4824, 0.2876, 0.9244], ["O", 0.1678, 0.3829, 0.9539], ["O", 0.6252, 0.3675, 0.7405], ["N", 0.1568, 0.6264, 0.7681], ["N", 0.7515, 0.3277, 0.789], ["Al", 0.4508, 0.0262, 0.7166], ["O", 0.975, 0.8104, 0.921], ["O", 0.949, 0.9284, 0.9624], ["O", 0.7329, 0.6015, 0.6428], ["N", 0.3258, 0.555, 0.6852], ["O", 0.7946, 0.657, 0.8608], ["Al", 0.4933, 0.9237, 0.8887], ["O", 0.1091, 0.8681, 0.7669], ["Al", 0.3467, 0.7115, 0.7699], ["O", 0.0165, 0.6414, 0.87], ["O", 0.4701, 0.2528, 0.8614], ["O", 0.6878, 0.363, 0.9628], ["Al", 0.4083, 0.8911, 0.825], ["O", 0.3832, 0.4399, 0.9077], ["Al", 0.1777, 0.6348, 0.8767], ["O", 0.1827, 0.4106, 0.7354], ["O", 0.6258, 0.3561, 0.6345], ["O", 0.2216, 0.3739, 0.7972], ["Al", 0.9867, 0.3297, 0.9452], ["O", 0.5948, 0.7646, 0.6886], ["O", 0.2226, 0.2239, 0.8779], ["Al", 0.4355, 0.1921, 0.8204], ["O", 0.4994, 0.3793, 0.8038], ["O", 0.4202, 0.1458, 0.7823], ["Al", 0.8588, 0.6873, 0.6688], ["N", 0.7786, 0.0533, 0.6949], ["O", 0.001, 0.2919, 0.7723], ["Al", 0.147, 0.6586, 0.9506], ["O", 0.2591, 0.031, 0.9098], ["O", 0.084, 0.9847, 0.7073], ["O", 0.4204, 0.9024, 0.7546], ["Al", 0.3714, 0.0066, 0.6607], ["N", 0.3726, 0.7879, 0.8602], ["N", 0.1075, 0.6474, 0.6798], ["Al", 0.5802, 0.7325, 0.7257], ["Al", 0.336, 0.9826, 0.9413], ["Al", 0.6006, 0.7613, 0.9231], ["O", 0.4244, 0.746, 0.8067], ["B", 0.403, 0.2639, 0.9499], ["Al", 0.449, 0.6818, 0.841], ["N", 0.5294, 0.0908, 0.8299], ["O", 0.7778, 0.3173, 0.677], ["B", 0.9336, 0.8061, 0.9475], ["N", 0.5985, 0.1242, 0.893], ["Al", 0.4869, 0.6481, 0.6596], ["Al", 0.5732, 0.4899, 0.9173], ["O", 0.9521, 0.1468, 0.964], ["O", 0.0246, 0.4585, 0.8229], ["Al", 0.3519, 0.4753, 0.7196]]}, "definitions": "The barrier for holes is the channel's valence edge less the insulator's, and that for electrons is the insulator's conduction edge less the channel's. By our own rule, the glass's valence edge passes over one filled level for every 20 anions, which in oxides usually puts it 0.2 to 0.7 eV under the highest, and with nitrogen can put it further. Its conduction edge passes over up to as many empty levels that are spread over fewer than ten atoms.", "run_times": ["r²SCAN and HSE06 on the channel's crystal (4 atoms): 11 s on 16 vCPUs (Intel Xeon).", "melt, quench and vibrations of the glass with PET-MAD, 6 runs (130 atoms): 2,277 to 3,212 s each on 4 vCPUs (AMD EPYC).", "r²SCAN relaxation of the glass in the DFT code, 6 runs (130 atoms): 185 to 742 s each on 16 vCPUs (Intel Xeon).", "levels of the glass in the DFT code, once with HSE06 and twice with dielectric-dependent PBE0, 6 runs (130 atoms): 253 to 507 s each on 16 vCPUs (Intel Xeon).", "melt and quench of the insulator on the channel with PET-MAD, 10 runs (318 atoms): 1,314 to 1,953 s each on 16 vCPUs (AMD EPYC, Intel Xeon).", "r²SCAN relaxation of the stack in the DFT code, 10 runs (408 atoms): 375 to 2,450 s each on 16 vCPUs (Intel Xeon)."]}